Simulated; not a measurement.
{"material": "YSn₃ on AlN(0001)", "family": "contacts to nitride semiconductors", "design": {"semiconductor": "AlN", "face": "(0001)", "contact": "YSn3"}, "name": "YSn₃ on AlN(0001)", "semiconductor": "AlN", "semiconductor_face": "(0001)", "contact": "YSn3", "contact_structure": "relaxed from COD 4343790", "contact_space_group": "Pm-3m", "spin": "none, so any magnetic order is left out", "terminating_element": null, "segregated_element": null, "method": "Periodic cells of alternating semiconductor and contact, each with two interfaces and its own orientation of the contact, which takes the strain. The learned potential PET-MAD chose each cell's endings and arrangement. Our DFT code then relaxed all but the semiconductor's middle in r²SCAN (PAW, 480 eV). A barrier joins r²SCAN's Fermi level to the bulk's HSE06 band edges through the electrostatic potential in that middle, with spin–orbit coupling in the valence edge. It is the named face's, and the interface energy is the mean of that face's and the opposite one's. The interface energy is against the bulk semiconductor and the strained contact, whose strain energy is the learned potential's, at the chemical potentials given, and against the pure element for any added atoms. A relaxation has settled once its forces are under 0.12 eV/Å and the next step promises under 0.03 eV, or once they are under 0.35 eV/Å and two steps have gained under 0.03 eV.", "check_against_measurements": {"summary": "This method failed its comparison with measurements on such contacts. Against published electron barriers of 13 contacts on GaN and AlN, it was 1.16 eV off (root mean square), though studies of n-type and p-type layers differ by more than that among themselves. Within one study, the difference between two contacts was 1.00 eV off, which is worse than the 0.42 eV of predicting none. AlGaN₂, BN, most compounds and interface energies are unchecked. That comparison came before the search was made to favour stoichiometric faces, and a rerun of most of its cases was still worse than predicting none. The calculated gaps of GaN and AlN are 3.15 and 5.61 eV, against a measured 3.43 (Liu et al., MRS Proceedings) and 6.02 (Physical Review B 82, 075208, 2010). So these values are this method's, and aren't known to be a real contact's.", "properties": {}}, "notes": ["with one cell, the barrier is that of the arrangement found, and another search could give a different one", "on this polar face the barrier is rough, as the potential's slope in the semiconductor's middle is followed in a straight line to the face", "every interface is clean and at 0 K; the search lets the outer 3 to 4 Å of each crystal mix, which for a reactive metal can take up most or all of the contact, as that may be only 11 Å thick", "the search is short and can miss the lowest arrangement, and the barriers have no image lowering or band bending", "the k-mesh is shifted to leave out the zone's centre, so states at a band's very edge aren't sampled; a negative barrier means that the Fermi level lies in the band, and its size is rough", "VASP supplied the band edges' small steps from the k-mesh to the true extrema, and the spin–orbit shift", "the search could add or remove outer atoms, so the element that meets the contact needn't be the one that usually ends this face"], "electron_barrier_eV": 2.27, "hole_barrier_eV": 3.34, "hse06_band_gap_eV": 5.61, "interface_energy_J_per_m2": 0.58, "values_are": "means over the cells", "cells_without_a_result": 0, "barrier_standard_error_eV": 0.27, "barrier_standard_error_is": "from the 0.27 eV by which such a contact's cells usually scatter", "chemical_potentials_against_the_elements_eV": {"Al": -1.63, "N": -1.63, "Y": -1.0, "Sn": -0.33}, "cells": [{"contact_face": "(111)", "contact_strains_percent": [-6.5, -6.5], "area_angstrom2": 33.4, "formula": "Al35N36Sn11Y7", "electron_barrier_eV": 2.27, "hole_barrier_eV": 3.34, "interface_energy_J_per_m2": 0.58, "rough_electron_barrier_at_the_opposite_face_eV": 2.55, "k_mesh": [6, 6, 1], "largest_force_eV_per_angstrom": 0.063, "relaxation_settled": true, "thickest_mixed_layer_angstrom": 0.0, "contact_atoms": 18, "contact_atoms_over_3.6_angstrom_from_the_semiconductors": 12, "structure_from_the_learned_potential": {"lattice_angstrom": [[6.212, 0.0, 0.0], [-3.106, 5.38, 0.0], [-0.45, 1.554, 37.151]], "species": ["Y", "Sn", "Sn", "Sn", "Y", "Sn", "Y", "N", "N", "N", "N", "Al", "Al", "Al", "Al", "N", "N", "N", "N", "Al", "Al", "Al", "Al", "N", "N", "N", "N", "Al", "Al", "Al", "Al", "N", "N", "N", "N", "Al", "Al", "Al", "Al", "N", "N", "N", "N", "Al", "Al", "Al", "Al", "N", "N", "N", "N", "Al", "Al", "Al", "Al", "N", "N", "N", "N", "Al", "Al", "Al", "Al", "N", "N", "N", "N", "Al", "Al", "Al", "Al", "N", "N", "N", "N", "Al", "Al", "Al", "Y", "Sn", "Sn", "Y", "Y", "Sn", "Sn", "Y", "Sn", "Sn", "Sn"], "cartesian_positions_angstrom": [[1.549, 2.648, -16.01], [4.66, 2.651, -14.99], [0.012, 5.352, -14.95], [3.102, 5.343, -14.996], [-1.554, 4.464, -12.336], [1.545, 2.698, -12.414], [4.664, 0.883, -12.124], [4.658, 2.691, -10.389], [6.216, -0.005, -10.388], [3.1, -0.006, -10.389], [1.553, 2.688, -10.199], [0.011, 1.797, -9.681], [3.095, 1.796, -9.682], [1.553, 4.468, -9.679], [-1.554, 4.48, -9.597], [-0.007, 1.788, -7.791], [3.113, 1.788, -7.791], [-1.553, 4.482, -7.756], [1.553, 4.49, -7.79], [1.553, 2.689, -7.184], [4.658, 2.677, -7.16], [6.201, 0.005, -7.159], [3.116, 0.005, -7.159], [-0.001, -0.0, -5.278], [-1.553, 2.688, -5.279], [3.106, -0.001, -5.278], [1.553, 2.689, -5.292], [1.553, 4.48, -4.673], [3.104, 1.794, -4.673], [-1.553, 4.482, -4.673], [0.001, 1.794, -4.673], [1.553, 4.483, -2.781], [3.106, 1.793, -2.781], [-1.553, 4.483, -2.781], [0.0, 1.793, -2.781], [0.0, 0.0, -2.193], [-1.553, 2.69, -2.193], [3.106, 0.0, -2.193], [1.553, 2.69, -2.193], [0.0, 0.0, -0.294], [-1.553, 2.69, -0.294], [3.106, 0.0, -0.294], [1.553, 2.69, -0.294], [1.553, 4.483, 0.294], [3.106, 1.793, 0.294], [-1.553, 4.483, 0.294], [0.0, 1.793, 0.294], [1.553, 4.483, 2.193], [3.106, 1.793, 2.193], [-1.553, 4.483, 2.193], [0.0, 1.793, 2.193], [0.0, 0.0, 2.781], [-1.553, 2.69, 2.781], [3.106, 0.0, 2.781], [1.553, 2.69, 2.781], [-0.006, -0.003, 4.71], [-1.555, 2.689, 4.678], [3.113, -0.003, 4.698], [1.554, 2.698, 4.698], [1.549, 4.481, 5.284], [3.109, 1.796, 5.252], [-1.547, 4.474, 5.248], [-0.005, 1.803, 5.248], [-0.006, 1.808, 7.15], [3.108, 1.795, 7.153], [-1.544, 4.472, 7.15], [1.551, 4.482, 7.283], [0.048, 0.029, 7.672], [1.56, 2.633, 7.746], [3.06, 0.035, 7.746], [4.646, 2.684, 7.772], [0.04, 0.025, 9.586], [4.667, 2.696, 9.656], [1.52, 2.69, 9.672], [-0.019, 5.352, 9.671], [1.569, 4.493, 9.704], [-1.558, 4.463, 10.221], [-0.021, 1.802, 10.221], [3.095, 1.788, 11.001], [-1.968, 4.269, 12.976], [-0.396, 1.539, 12.98], [1.095, 4.214, 13.675], [0.983, 0.564, 15.76], [2.66, 3.183, 16.144], [4.086, 0.699, 16.149], [4.159, 2.384, 19.469], [1.064, 2.372, 18.578], [2.694, 5.126, 18.634], [-0.507, 5.085, 18.582]]}, "structure_relaxed_in_r2scan": {"lattice_angstrom": [[6.212, 0.0, 0.0], [-3.106, 5.38, 0.0], [-0.486, 1.603, 37.265]], "species": ["Y", "Sn", "Sn", "Sn", "Y", "Sn", "Y", "N", "N", "N", "N", "Al", "Al", "Al", "Al", "N", "N", "N", "N", "Al", "Al", "Al", "Al", "N", "N", "N", "N", "Al", "Al", "Al", "Al", "N", "N", "N", "N", "Al", "Al", "Al", "Al", "N", "N", "N", "N", "Al", "Al", "Al", "Al", "N", "N", "N", "N", "Al", "Al", "Al", "Al", "N", "N", "N", "N", "Al", "Al", "Al", "Al", "N", "N", "N", "N", "Al", "Al", "Al", "Al", "N", "N", "N", "N", "Al", "Al", "Al", "Y", "Sn", "Sn", "Y", "Y", "Sn", "Sn", "Y", "Sn", "Sn", "Sn"], "cartesian_positions_angstrom": [[1.547, 2.663, -16.063], [4.659, 2.673, -14.994], [0.038, 5.399, -14.924], [3.08, 5.373, -14.995], [-1.567, 4.474, -12.342], [1.565, 2.693, -12.395], [4.652, 0.894, -12.162], [4.658, 2.696, -10.329], [6.215, -0.002, -10.336], [3.101, -0.002, -10.333], [1.552, 2.689, -10.161], [0.006, 1.798, -9.678], [3.098, 1.798, -9.677], [1.552, 4.474, -9.678], [-1.553, 4.484, -9.593], [-0.009, 1.788, -7.764], [3.114, 1.789, -7.763], [-1.553, 4.484, -7.732], [1.553, 4.493, -7.764], [1.553, 2.69, -7.194], [4.659, 2.68, -7.164], [6.202, 0.006, -7.164], [3.115, 0.006, -7.164], [-0.001, 0.001, -5.266], [-1.553, 2.689, -5.267], [3.107, 0.0, -5.266], [1.553, 2.69, -5.283], [1.553, 4.48, -4.682], [3.103, 1.795, -4.682], [-1.553, 4.483, -4.681], [0.002, 1.795, -4.682], [1.553, 4.483, -2.781], [3.106, 1.793, -2.781], [-1.553, 4.483, -2.781], [0.0, 1.793, -2.781], [0.0, 0.0, -2.193], [-1.553, 2.69, -2.193], [3.106, 0.0, -2.193], [1.553, 2.69, -2.193], [0.0, 0.0, -0.294], [-1.553, 2.69, -0.294], [3.106, 0.0, -0.294], [1.553, 2.69, -0.294], [1.553, 4.483, 0.294], [3.106, 1.793, 0.294], [-1.553, 4.483, 0.294], [0.0, 1.793, 0.294], [1.553, 4.483, 2.193], [3.106, 1.793, 2.193], [-1.553, 4.483, 2.193], [0.0, 1.793, 2.193], [0.0, 0.0, 2.781], [-1.553, 2.69, 2.781], [3.106, 0.0, 2.781], [1.553, 2.69, 2.781], [-0.002, -0.002, 4.691], [-1.554, 2.688, 4.675], [3.11, -0.003, 4.681], [1.553, 2.694, 4.681], [1.55, 4.481, 5.284], [3.106, 1.792, 5.266], [-1.547, 4.477, 5.263], [-0.001, 1.8, 5.263], [-0.002, 1.805, 7.157], [3.102, 1.789, 7.158], [-1.542, 4.473, 7.157], [1.552, 4.481, 7.209], [0.028, 0.014, 7.694], [1.56, 2.661, 7.776], [3.086, 0.018, 7.776], [4.643, 2.679, 7.786], [0.035, 0.018, 9.587], [4.661, 2.688, 9.659], [1.508, 2.703, 9.682], [-0.011, 5.331, 9.682], [1.579, 4.497, 9.933], [-1.562, 4.448, 10.225], [-0.032, 1.8, 10.224], [3.076, 1.773, 11.033], [-1.991, 4.229, 12.969], [-0.432, 1.531, 12.965], [1.066, 4.196, 13.657], [0.876, 0.507, 15.722], [2.548, 3.149, 16.174], [4.001, 0.655, 16.167], [4.102, 2.469, 19.54], [1.027, 2.396, 18.634], [2.66, 5.214, 18.673], [-0.541, 5.165, 18.626]]}}], "notes_on_the_results": {"known_limit": "This design's search didn't favour stoichiometric faces.", "notes": ["the chemical potentials given are in the middle of the range that the two crystals allow; the search could add or remove atoms at those, as if from a reservoir, and the interface energy includes what that gained; had the two crystals been their only source, with pure elements left over, the same cells would give about 1.8 J/m², or less if those elements reacted in turn"]}, "run_times": ["structure search with the learned potential PET-MAD (89 atoms): 483 s on 16 vCPUs (Intel Xeon).", "r²SCAN relaxation in our DFT code (89 atoms): 144 s on 16 vCPUs (AMD EPYC).", "r²SCAN single point in our DFT code (89 atoms): 192 s on 16 vCPUs (AMD EPYC)."]}